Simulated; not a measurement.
{"formula": "InGa4", "space_group": "Fmmm", "property": "plasma frequency and Fermi velocity", "method": {"name": "r²SCAN", "program": "The DFT code and BoltzTraP2 26.3.1", "known_error": "In our tests on 28 metals, its plasma frequencies missed the measured ones by 13% in the median and were mostly too high, most of all in the magnets Fe and FeSn, at 1.7 and 2.6 times the measured."}, "notes": ["BoltzTraP2 interpolated the bands from 2300 irreducible k-points. The sums over the Fermi surface are at 300 K, without spin–orbit coupling. The plasma frequency is Drude's, unscreened. All electrons are taken to have one mean free path λ, which isn't calculated. Correlations that make electrons heavier are left out."], "structure": {"cell": {"a": 4.105, "b": 4.836, "c": 19.809}, "sites": [["In", "4a", 0, 0, 0], ["Ga", "8i", 0, 0, 0.2036], ["Ga", "8i", 0, 0, 0.3874]], "relaxed_in": "r²SCAN", "starting_structure": "a calculated one from the Alexandria database"}, "values": {"plasma_frequency_eV": 10.54, "rms_fermi_velocity_1e5_m_per_s": 15.3, "resistivity_times_mean_free_path_1e-16_ohm_m2": 7.12, "lowest_plasma_frequency_eV": 10.2, "highest_plasma_frequency_eV": 10.74, "resistivity_times_mean_free_path_along_best_axis_1e-16_ohm_m2": 6.79, "resistivity_times_mean_free_path_along_worst_axis_1e-16_ohm_m2": 7.64}, "ground_state": {"method": "r²SCAN", "program": "dft", "energy_above_hull_meV_per_atom": 125, "magnetic_order": "none"}, "notes_on_the_results": {"notes": ["The plasma frequency is 10.74 eV along a, 10.67 along b and 10.20 along c, with a root mean square of 10.54. On their own k-mesh, these sums have 0.36 states per eV and atom at the Fermi level.", "The resistivity times λ is 6.79 × 10⁻¹⁶ Ω m² along a, 6.97 along b and 7.64 along c, with a harmonic mean of 7.12.", "The remaining notes are on the crystal's structure and ground state.", "Another structure of this formula, one from Alexandria in space group Fmmm too but with its atoms arranged differently, lies 72 meV per atom below the crystal."]}, "run_times": {"this_property": ["r²SCAN single point with band energies, 5 runs (5 atoms, 495 k-points): from 13 s (bands at 143 k-points) to 21 s (bands at 362 k-points) on 4 vCPUs (AMD EPYC), summing to 88 s.", "r²SCAN single point with band energies, 2 runs (5 atoms, 495 k-points): 10 s (bands at 937 k-points) and 20 s (bands at 2,300 k-points) on 16 vCPUs (AMD EPYC).", "BoltzTraP2, band interpolation and Boltzmann transport, 4 runs (5 atoms, 7 bands): from 11 s (362 irreducible k-points) to 46 s (2,300 irreducible k-points) on 4 vCPUs, summing to 87 s.", "Together these used 20 vCPU-minutes."]}}